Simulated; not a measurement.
{"formula": "Rb2S5", "space_group": "P2_12_12_1", "property": "band gap", "method": {"name": "HSE06, without phonons or spin–orbit coupling, but for the values that name the coupling", "program": "dft", "known_error": "In our tests on 150 semiconductors to which it gave 1 to 4 eV, HSE06 missed the measured gap by 0.3 eV on average, and was up to about 1 eV too narrow in ionic ones."}, "notes": ["HSE06's band edges were sought on its k-mesh, at points where the ground state's bands lie at or near their edges, and where its own levels pointed to a narrower gap. So a place that symmetry doesn't fix is usually taken from those bands, and is only rough.", "Coordinates of k are in the reciprocal axes of the conventional cell."], "caution": "The crystal's structure or ground state is in some doubt; see the notes after the results.", "structure": {"cell": {"a": 6.55, "b": 6.832, "c": 17.377}, "sites": [["Rb", "4a", 0.0782, 0.2528, 0.1609], ["Rb", "4a", 0.1113, 0.419, 0.5151], ["S", "4a", 0.0499, 0.7564, 0.1574], ["S", "4a", 0.0584, 0.6123, 0.8043], ["S", "4a", 0.071, 0.3705, 0.8771], ["S", "4a", 0.0883, 0.9211, 0.5233], ["S", "4a", 0.2499, 0.8287, 0.8487]], "relaxed_in": "r²SCAN+rVV10", "starting_structure": "a calculated one from the Materials Project"}, "values": {"band_gap_eV": 2.73, "gap_type": "indirect", "valence_top_at": "zone-boundary point k = (0, 0.5, 0)", "conduction_bottom_at": "near k = (0, 0.19, 0)", "least_direct_gap_eV": 2.8, "least_direct_gap_at": "near k = (0.08, 0, 0)", "band_gap_with_spin_orbit_eV": 2.73}, "ground_state": {"method": "r²SCAN+rVV10", "program": "dft", "energy_above_hull_meV_per_atom": 0, "band_gap_eV": 1.96, "magnetic_order": "none"}, "notes_on_the_results": {"notes": ["At their nearest, the two edges' k-points lie 0.29 Å⁻¹ apart.", "Spin–orbit coupling doesn't change the gap in r²SCAN on this structure, and so is taken not to change HSE06's.", "The remaining notes are on the crystal's structure and ground state.", "The crystal's relaxation moved far from the starting structure.", "Learned potentials relaxed some other structures of this formula and put them higher, and DFT didn't calculate them, so one may still be lower."]}, "run_times": {"this_property": ["HSE06 single point with band energies (28 atoms, 18 k-points, bands at 9 k-points): 49 s on 32 vCPUs (AMD EPYC).", "r²SCAN single point (28 atoms, 12 k-points): 21 s on 4 vCPUs (AMD EPYC).", "r²SCAN single point (28 atoms, 60 k-points): 16 s on 16 vCPUs (AMD EPYC).", "r²SCAN single point with band energies, 3 runs (28 atoms, 12 k-points): from 12 s (bands at 8 k-points) to 21 s (bands at 33 k-points) on 16 vCPUs (AMD EPYC), summing to 53 s.", "r²SCAN+SOC single point with band energies (28 atoms, 12 k-points, with a search for the band edges over many further k-points): 2.5 min on 16 vCPUs (AMD EPYC).", "Together these used 85 vCPU-minutes.", "Of these, the runs added for a study of the band edges with spin–orbit coupling (methods run: r²SCAN, r²SCAN+SOC) used 59 vCPU-minutes.", "A calculation may also rest on runs that weren't added for it."]}}